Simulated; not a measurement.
{"material": "amorphous B₀.₉Ti₀.₁O₁.₅₅ on 4H-SiC", "family": "amorphous insulators on GaN and silicon carbide", "design": {"channel": "4H-SiC", "host": "B", "guest": "Ti", "share": 0.1, "nitrogen": 0}, "what": "one periodic stack of amorphous B₀.₉Ti₀.₁O₁.₅₅ and 4H-SiC(0001), with two interfaces", "formula": "Ti5B42C120H24O85Si120", "method": "Quenched from the melt with the learned potential PET-MAD, and partly relaxed in r²SCAN with the channel's inner planes held. The barriers use this stack's line-up, HSE06 edges for the channel, and dielectric-dependent PBE0 edges for the vibrating glass. The channel is two mirrored halves, whose backs are capped with hydrogen and face each other across a gap.", "check_against_measurements": {"summary": "Barriers for holes were compared with 18 photoemission values from three groups, mostly of simple oxides on GaN. A change of insulator within one group's values was 0.63 eV off, against 1.03 eV for predicting no change, but among the metal oxides alone it was hardly better than predicting no change. Barriers for electrons failed the same check (1.6 eV off, no better than no change), and oxynitrides, the interface's own dipole and the other properties are unchecked.", "properties": {"barrier for holes": {"bar": "missed, with an error in a change of 0.63 eV, where 0.5 was allowed and predicting no change gives 1.03", "least_change_taken_as_resolved": "0.65 eV"}}, "failed": {"barrier for electrons": "an error in a change of 1.63 eV, against a bar of 0.50 and 1.60 for predicting no change"}}, "known_limit": "Against 12 measured cases on GaN and SiC, ten of this method's conduction edges were within about 0.8 eV, as often high as low. MgO's was about 3 eV too low, and that of an oxide of Al and Ti 1.5 eV too high. So a change in the barrier for electrons between insulators was no better than predicting none.", "caveats": ["By our own rule, a cell is partly crystallised if its cations' strongest Bragg peak is over half a perfect crystal's. Glassy ones have 0.15 to 0.4 of it, and some lie between.", "The hybrid's gaps of these glasses can miss those of real films by about 2 eV either way. Silica's is 9.9 eV against a measured 8.9 (Afanas'ev and Stesmans, 2000), and MgO's barriers on GaN are 2.3 eV for holes and 0.1 for electrons, against a measured 1.2 and 2.8 (Supardan and colleagues, 2019)."], "quench_ps": 13.8, "partly_crystallised": false, "strongest_bragg_peak_of_the_cations": 0.13, "barriers_ev": {"electrons": 1.978, "holes": 3.555}, "r2scan_gap_at_one_k_point_ev": 2.854, "largest_force_left_ev_angstrom": 0.848, "structure_from_learned_potential": {"lattice_angstrom": [[9.228, 5.328, 0.0], [-9.228, 5.328, 0.0], [0.0, 0.0, 46.58]], "sites_fractional": [["Si", 0.0066, 0.5103, 0.5892], ["Si", 0.1666, 0.8423, 0.5869], ["Si", 0.0013, 0.0089, 0.5887], ["Si", 0.1624, 0.3296, 0.5881], ["Si", 0.3266, 0.6662, 0.5875], ["Si", 0.3357, 0.1702, 0.5845], ["Si", 0.4938, 0.4914, 0.59], ["Si", 0.658, 0.8358, 0.5894], ["Si", 0.4986, 0.9978, 0.5871], ["Si", 0.6688, 0.3319, 0.5883], ["Si", 0.8317, 0.675, 0.5903], ["Si", 0.8298, 0.1724, 0.5885], ["C", 0.1658, 0.673, 0.5737], ["C", 0.3353, 0.0028, 0.5737], ["C", 0.1665, 0.1685, 0.5732], ["C", 0.3305, 0.4986, 0.5761], ["C", 0.4943, 0.8305, 0.5738], ["C", 0.5054, 0.3367, 0.5738], ["C", 0.6602, 0.6663, 0.5773], ["C", 0.8298, 0.0026, 0.5763], ["C", 0.6642, 0.166, 0.5738], ["C", 0.8351, 0.5055, 0.5771], ["C", 0.9973, 0.8387, 0.5753], ["C", 0.9992, 0.338, 0.5755], ["Si", 0.1664, 0.6677, 0.5338], ["Si", 0.3339, 0.0001, 0.5336], ["Si", 0.166, 0.1668, 0.5335], ["Si", 0.3331, 0.4996, 0.5348], ["Si", 0.499, 0.8325, 0.5339], ["Si", 0.5017, 0.3346, 0.5338], ["Si", 0.6651, 0.6663, 0.5353], ["Si", 0.8325, 0.0003, 0.5349], ["Si", 0.6661, 0.1664, 0.5339], ["Si", 0.8339, 0.5014, 0.5352], ["Si", 0.999, 0.8341, 0.5345], ["Si", 0.9998, 0.3343, 0.5346], ["C", 0.1667, 0.5, 0.5209], ["C", 0.3333, 0.8333, 0.5209], ["C", 0.1667, 1.0, 0.5209], ["C", 0.3333, 0.3333, 0.5209], ["C", 0.5, 0.6667, 0.5209], ["C", 0.5, 0.1667, 0.5209], ["C", 0.6667, 0.5, 0.5209], ["C", 0.8333, 0.8333, 0.5209], ["C", 0.6667, 1.0, 0.5209], ["C", 0.8333, 0.3333, 0.5209], ["C", 0.0, 0.6667, 0.5209], ["C", 0.0, 0.1667, 0.5209], ["Si", 0.1667, 0.5, 0.4802], ["Si", 0.3333, 0.8333, 0.4802], ["Si", 0.1667, 1.0, 0.4802], ["Si", 0.3333, 0.3333, 0.4802], ["Si", 0.5, 0.6667, 0.4802], ["Si", 0.5, 0.1667, 0.4802], ["Si", 0.6667, 0.5, 0.4802], ["Si", 0.8333, 0.8333, 0.4802], ["Si", 0.6667, 1.0, 0.4802], ["Si", 0.8333, 0.3333, 0.4802], ["Si", 0.0, 0.6667, 0.4802], ["Si", 0.0, 0.1667, 0.4802], ["C", 0.1667, 0.6667, 0.4667], ["C", 0.3333, 0.0, 0.4667], ["C", 0.1667, 0.1667, 0.4667], ["C", 0.3333, 0.5, 0.4667], ["C", 0.5, 0.8333, 0.4667], ["C", 0.5, 0.3333, 0.4667], ["C", 0.6667, 0.6667, 0.4667], ["C", 0.8333, 0.0, 0.4667], ["C", 0.6667, 0.1667, 0.4667], ["C", 0.8333, 0.5, 0.4667], ["C", 0.0, 0.8333, 0.4667], ["C", 0.0, 0.3333, 0.4667], ["Si", 0.1667, 0.6667, 0.4262], ["Si", 0.3333, 0.0, 0.4262], ["Si", 0.1667, 0.1667, 0.4262], ["Si", 0.3333, 0.5, 0.4262], ["Si", 0.5, 0.8333, 0.4262], ["Si", 0.5, 0.3333, 0.4262], ["Si", 0.6667, 0.6667, 0.4262], ["Si", 0.8333, 0.0, 0.4262], ["Si", 0.6667, 0.1667, 0.4262], ["Si", 0.8333, 0.5, 0.4262], ["Si", 0.0, 0.8333, 0.4262], ["Si", 0.0, 0.3333, 0.4262], ["C", 1.0, 0.5, 0.4128], ["C", 0.1667, 0.8333, 0.4128], ["C", 0.0, 0.0, 0.4128], ["C", 0.1667, 0.3333, 0.4128], ["C", 0.3333, 0.6667, 0.4128], ["C", 0.3333, 0.1667, 0.4128], ["C", 0.5, 0.5, 0.4128], ["C", 0.6667, 0.8333, 0.4128], ["C", 0.5, 1.0, 0.4128], ["C", 0.6667, 0.3333, 0.4128], ["C", 0.8333, 0.6667, 0.4128], ["C", 0.8333, 0.1667, 0.4128], ["Si", 1.0, 0.5, 0.3721], ["Si", 0.1667, 0.8333, 0.3721], ["Si", 0.0, 0.0, 0.3721], ["Si", 0.1667, 0.3333, 0.3721], ["Si", 0.3333, 0.6667, 0.3721], ["Si", 0.3333, 0.1667, 0.3721], ["Si", 0.5, 0.5, 0.3721], ["Si", 0.6667, 0.8333, 0.3721], ["Si", 0.5, 1.0, 0.3721], ["Si", 0.6667, 0.3333, 0.3721], ["Si", 0.8333, 0.6667, 0.3721], ["Si", 0.8333, 0.1667, 0.3721], ["C", 0.1667, 0.6667, 0.3586], ["C", 0.3333, 0.0, 0.3586], ["C", 0.1667, 0.1667, 0.3586], ["C", 0.3333, 0.5, 0.3586], ["C", 0.5, 0.8333, 0.3586], ["C", 0.5, 0.3333, 0.3586], ["C", 0.6667, 0.6667, 0.3586], ["C", 0.8333, 0.0, 0.3586], ["C", 0.6667, 0.1667, 0.3586], ["C", 0.8333, 0.5, 0.3586], ["C", 0.0, 0.8333, 0.3586], ["C", 0.0, 0.3333, 0.3586], ["H", 0.1667, 0.6667, 0.3356], ["H", 0.3333, 0.0, 0.3356], ["H", 0.1667, 0.1667, 0.3356], ["H", 0.3333, 0.5, 0.3356], ["H", 0.5, 0.8333, 0.3356], ["H", 0.5, 0.3333, 0.3356], ["H", 0.6667, 0.6667, 0.3356], ["H", 0.8333, 0.0, 0.3356], ["H", 0.6667, 0.1667, 0.3356], ["H", 0.8333, 0.5, 0.3356], ["H", 0.0, 0.8333, 0.3356], ["H", 0.0, 0.3333, 0.3356], ["Si", 0.9965, 0.4953, 0.0016], ["Si", 0.167, 0.8325, 0.001], ["Si", 0.9947, 0.995, 0.9993], ["Si", 0.1589, 0.3349, 0.9987], ["Si", 0.3258, 0.6707, 0.9996], ["Si", 0.3378, 0.1714, 0.9993], ["Si", 0.4987, 0.5051, 0.9997], ["Si", 0.6648, 0.8322, 0.0027], ["Si", 0.5038, 0.0035, 0.0004], ["Si", 0.6595, 0.3325, 0.0003], ["Si", 0.8343, 0.6722, 1.0], ["Si", 0.8245, 0.1622, 0.0005], ["C", 0.1614, 0.6647, 0.0148], ["C", 0.3345, 0.0022, 0.0127], ["C", 0.1649, 0.1672, 0.0104], ["C", 0.3287, 0.5024, 0.0119], ["C", 0.496, 0.8329, 0.0136], ["C", 0.4975, 0.3379, 0.0142], ["C", 0.6661, 0.666, 0.0145], ["C", 0.8327, 0.0006, 0.0144], ["C", 0.6644, 0.1695, 0.0147], ["C", 0.8302, 0.5009, 0.012], ["C", 0.0016, 0.8348, 0.014], ["C", 0.9935, 0.328, 0.0142], ["Si", 0.1659, 0.6662, 0.0546], ["Si", 0.3339, 0.0007, 0.0538], ["Si", 0.1662, 0.1668, 0.053], ["Si", 0.3324, 0.5005, 0.0534], ["Si", 0.4989, 0.833, 0.0542], ["Si", 0.4996, 0.3342, 0.0542], ["Si", 0.6666, 0.6661, 0.0545], ["Si", 0.8338, 0.0005, 0.0544], ["Si", 0.6663, 0.1672, 0.0545], ["Si", 0.8326, 0.5003, 0.0536], ["Si", 0.0002, 0.8336, 0.0542], ["Si", 0.9988, 0.3319, 0.0543], ["C", 0.1667, 0.5, 0.0675], ["C", 0.3333, 0.8333, 0.0675], ["C", 0.1667, 1.0, 0.0675], ["C", 0.3333, 0.3333, 0.0675], ["C", 0.5, 0.6667, 0.0675], ["C", 0.5, 0.1667, 0.0675], ["C", 0.6667, 0.5, 0.0675], ["C", 0.8333, 0.8333, 0.0675], ["C", 0.6667, 1.0, 0.0675], ["C", 0.8333, 0.3333, 0.0675], ["C", 0.0, 0.6667, 0.0675], ["C", 0.0, 0.1667, 0.0675], ["Si", 0.1667, 0.5, 0.1081], ["Si", 0.3333, 0.8333, 0.1081], ["Si", 0.1667, 1.0, 0.1081], ["Si", 0.3333, 0.3333, 0.1081], ["Si", 0.5, 0.6667, 0.1081], ["Si", 0.5, 0.1667, 0.1081], ["Si", 0.6667, 0.5, 0.1081], ["Si", 0.8333, 0.8333, 0.1081], ["Si", 0.6667, 1.0, 0.1081], ["Si", 0.8333, 0.3333, 0.1081], ["Si", 0.0, 0.6667, 0.1081], ["Si", 0.0, 0.1667, 0.1081], ["C", 0.1667, 0.6667, 0.1216], ["C", 0.3333, 0.0, 0.1216], ["C", 0.1667, 0.1667, 0.1216], ["C", 0.3333, 0.5, 0.1216], ["C", 0.5, 0.8333, 0.1216], ["C", 0.5, 0.3333, 0.1216], ["C", 0.6667, 0.6667, 0.1216], ["C", 0.8333, 0.0, 0.1216], ["C", 0.6667, 0.1667, 0.1216], ["C", 0.8333, 0.5, 0.1216], ["C", 0.0, 0.8333, 0.1216], ["C", 0.0, 0.3333, 0.1216], ["Si", 0.1667, 0.6667, 0.1622], ["Si", 0.3333, 0.0, 0.1622], ["Si", 0.1667, 0.1667, 0.1622], ["Si", 0.3333, 0.5, 0.1622], ["Si", 0.5, 0.8333, 0.1622], ["Si", 0.5, 0.3333, 0.1622], ["Si", 0.6667, 0.6667, 0.1622], ["Si", 0.8333, 0.0, 0.1622], ["Si", 0.6667, 0.1667, 0.1622], ["Si", 0.8333, 0.5, 0.1622], ["Si", 0.0, 0.8333, 0.1622], ["Si", 0.0, 0.3333, 0.1622], ["C", 1.0, 0.5, 0.1756], ["C", 0.1667, 0.8333, 0.1756], ["C", 0.0, 0.0, 0.1756], ["C", 0.1667, 0.3333, 0.1756], ["C", 0.3333, 0.6667, 0.1756], ["C", 0.3333, 0.1667, 0.1756], ["C", 0.5, 0.5, 0.1756], ["C", 0.6667, 0.8333, 0.1756], ["C", 0.5, 1.0, 0.1756], ["C", 0.6667, 0.3333, 0.1756], ["C", 0.8333, 0.6667, 0.1756], ["C", 0.8333, 0.1667, 0.1756], ["Si", 1.0, 0.5, 0.2162], ["Si", 0.1667, 0.8333, 0.2162], ["Si", 0.0, 0.0, 0.2162], ["Si", 0.1667, 0.3333, 0.2162], ["Si", 0.3333, 0.6667, 0.2162], ["Si", 0.3333, 0.1667, 0.2162], ["Si", 0.5, 0.5, 0.2162], ["Si", 0.6667, 0.8333, 0.2162], ["Si", 0.5, 1.0, 0.2162], ["Si", 0.6667, 0.3333, 0.2162], ["Si", 0.8333, 0.6667, 0.2162], ["Si", 0.8333, 0.1667, 0.2162], ["C", 0.1667, 0.6667, 0.2298], ["C", 0.3333, 0.0, 0.2298], ["C", 0.1667, 0.1667, 0.2298], ["C", 0.3333, 0.5, 0.2298], ["C", 0.5, 0.8333, 0.2298], ["C", 0.5, 0.3333, 0.2298], ["C", 0.6667, 0.6667, 0.2298], ["C", 0.8333, 0.0, 0.2298], ["C", 0.6667, 0.1667, 0.2298], ["C", 0.8333, 0.5, 0.2298], ["C", 0.0, 0.8333, 0.2298], ["C", 0.0, 0.3333, 0.2298], ["H", 0.1667, 0.6667, 0.2527], ["H", 0.3333, 0.0, 0.2527], ["H", 0.1667, 0.1667, 0.2527], ["H", 0.3333, 0.5, 0.2527], ["H", 0.5, 0.8333, 0.2527], ["H", 0.5, 0.3333, 0.2527], ["H", 0.6667, 0.6667, 0.2527], ["H", 0.8333, 0.0, 0.2527], ["H", 0.6667, 0.1667, 0.2527], ["H", 0.8333, 0.5, 0.2527], ["H", 0.0, 0.8333, 0.2527], ["H", 0.0, 0.3333, 0.2527], ["O", 0.539, 0.5117, 0.8222], ["O", 0.8488, 0.6129, 0.6683], ["B", 0.1749, 0.6439, 0.6356], ["O", 0.1532, 0.6886, 0.9246], ["B", 0.1375, 0.667, 0.792], ["B", 0.5028, 0.2663, 0.9511], ["Ti", 0.5674, 0.3889, 0.844], ["O", 0.7948, 0.1413, 0.9655], ["O", 0.4948, 0.8333, 0.8783], ["O", 0.5023, 0.9813, 0.6223], ["B", 0.973, 0.7058, 0.7226], ["B", 0.0003, 0.8427, 0.8611], ["O", 0.8707, 0.5639, 0.7167], ["B", 0.6635, 0.0394, 0.9529], ["B", 0.7942, 0.5238, 0.6916], ["O", 0.0499, 0.5291, 0.8016], ["B", 0.5465, 0.6225, 0.807], ["Ti", 0.27, 0.0772, 0.8313], ["O", 0.8192, 0.5013, 0.8145], ["B", 0.6494, 0.8276, 0.9386], ["O", 0.7062, 0.9397, 0.849], ["B", 0.2139, 0.8714, 0.6489], ["B", 0.733, 0.8644, 0.785], ["O", 0.9191, 0.7921, 0.7321], ["B", 0.181, 0.49, 0.7123], ["B", 0.8633, 0.5876, 0.8388], ["O", 0.6713, 0.7575, 0.8829], ["O", 0.796, 0.8287, 0.9273], ["O", 0.8421, 0.3592, 0.777], ["B", 0.1044, 0.8722, 0.7856], ["B", 0.6397, 0.2628, 0.6822], ["O", 0.9704, 0.9625, 0.9644], ["O", 0.9638, 0.7277, 0.8407], ["O", 0.3461, 0.184, 0.619], ["O", 0.5051, 0.8658, 0.665], ["O", 0.5276, 0.6961, 0.9308], ["O", 0.7258, 0.9737, 0.7983], ["B", 0.484, 0.5584, 0.9379], ["B", 0.8271, 0.5537, 0.8915], ["O", 0.0667, 0.4349, 0.9223], ["O", 0.0413, 0.5439, 0.6243], ["O", 0.5259, 0.0925, 0.7604], ["B", 0.6297, 0.8442, 0.8712], ["O", 0.6793, 0.3144, 0.6234], ["B", 0.2419, 0.884, 0.7215], ["O", 0.924, 0.8307, 0.8846], ["O", 0.9388, 0.5325, 0.898], ["O", 0.261, 0.9932, 0.6653], ["O", 0.1148, 0.7529, 0.7182], ["O", 0.2171, 0.2167, 0.7691], ["O", 0.6792, 0.7312, 0.7983], ["O", 0.6786, 0.8349, 0.9689], ["O", 0.7449, 0.2456, 0.6671], ["O", 0.6287, 0.8455, 0.6239], ["O", 0.4219, 0.6264, 0.8009], ["B", 0.9004, 0.4629, 0.7971], ["B", 0.1339, 0.2733, 0.6881], ["B", 0.9097, 0.8592, 0.7556], ["O", 0.1216, 0.9682, 0.8555], ["Ti", 0.4609, 0.793, 0.7013], ["O", 0.7961, 0.8039, 0.6672], ["B", 0.6036, 0.0807, 0.7379], ["O", 0.8283, 0.9757, 0.7021], ["B", 0.3785, 0.1316, 0.6689], ["O", 0.1726, 0.8716, 0.621], ["O", 0.5007, 0.5116, 0.9649], ["O", 0.8836, 0.1594, 0.7372], ["O", 0.3702, 0.1883, 0.9646], ["O", 0.3839, 0.2655, 0.6641], ["O", 0.6661, 0.3979, 0.689], ["B", 0.4022, 0.3057, 0.636], ["O", 0.3697, 0.8901, 0.717], ["O", 0.3081, 0.6146, 0.7078], ["B", 0.0523, 0.5535, 0.9153], ["O", 0.0079, 0.9144, 0.7776], ["O", 0.0472, 0.2603, 0.7915], ["O", 0.3007, 0.6631, 0.6226], ["O", 0.8207, 0.193, 0.6234], ["O", 0.07, 0.7334, 0.7791], ["B", 0.0761, 0.1733, 0.6378], ["O", 0.501, 0.1432, 0.6796], ["B", 0.545, 0.895, 0.6373], ["O", 0.638, 0.9794, 0.7289], ["B", 0.7424, 0.8377, 0.6907], ["O", 0.2256, 0.9632, 0.8005], ["O", 0.4187, 0.4548, 0.917], ["O", 0.6571, 0.9597, 0.9296], ["B", 0.3995, 0.74, 0.8052], ["O", 0.3713, 0.9698, 0.8608], ["O", 0.003, 0.4777, 0.9668], ["B", 0.5527, 0.2175, 0.7444], ["O", 0.2984, 0.6815, 0.9646], ["O", 0.1144, 0.4555, 0.7388], ["O", 0.0744, 0.1735, 0.6666], ["O", 0.6528, 0.2148, 0.7243], ["O", 0.4746, 0.3591, 0.877], ["O", 0.1951, 0.1918, 0.8194], ["B", 0.4645, 0.3668, 0.9062], ["O", 0.5079, 0.2879, 0.9223], ["B", 0.1525, 0.2226, 0.7942], ["B", 0.8206, 0.7058, 0.6537], ["Ti", 0.9762, 0.3125, 0.7612], ["O", 0.6332, 0.3191, 0.9654], ["O", 0.4852, 0.2929, 0.7437], ["O", 0.7942, 0.882, 0.7585], ["Ti", 0.2863, 0.1915, 0.7367], ["O", 0.0129, 0.0425, 0.6234], ["O", 0.2081, 0.2504, 0.7096], ["O", 0.47, 0.4456, 0.6249], ["O", 0.776, 0.5077, 0.8621], ["B", 0.434, 0.9041, 0.8682], ["O", 0.7578, 0.6073, 0.9064], ["O", 0.5328, 0.0114, 0.9656], ["O", 0.4963, 0.8604, 0.8204], ["O", 0.1207, 0.3942, 0.6894], ["O", 0.8321, 0.7062, 0.6243], ["O", 0.137, 0.3481, 0.9638], ["B", 0.2126, 0.7299, 0.9515], ["O", 0.1485, 0.3045, 0.623], ["O", 0.4726, 0.2184, 0.8287], ["O", 0.1918, 0.7378, 0.6579], ["O", 0.2813, 0.7397, 0.7953], ["O", 0.8416, 0.7009, 0.9651], ["O", 0.2362, 0.0048, 0.7304], ["B", 0.07, 0.4153, 0.951], ["B", 0.7869, 0.7547, 0.8987], ["B", 0.6438, 0.9281, 0.8231], ["O", 0.1764, 0.8199, 0.966], ["B", 0.7887, 0.0352, 0.7232], ["O", 0.609, 0.7483, 0.702], ["B", 0.8698, 0.8306, 0.9527], ["B", 0.7485, 0.2513, 0.6382]]}, "structure_after_r2scan": {"lattice_angstrom": [[9.228, 5.328, 0.0], [-9.228, 5.328, 0.0], [0.0, 0.0, 46.58]], "sites_fractional": [["Si", 0.0082, 0.5088, 0.5893], ["Si", 0.1684, 0.8425, 0.587], ["Si", 0.0017, 0.0066, 0.5884], ["Si", 0.1634, 0.3279, 0.5883], ["Si", 0.3286, 0.6646, 0.5873], ["Si", 0.3353, 0.1696, 0.5846], ["Si", 0.4976, 0.4918, 0.5892], ["Si", 0.6616, 0.8337, 0.5887], ["Si", 0.5005, 0.9954, 0.5874], ["Si", 0.6681, 0.3283, 0.5884], ["Si", 0.8338, 0.6695, 0.5893], ["Si", 0.8301, 0.1709, 0.5891], ["C", 0.1674, 0.6727, 0.5739], ["C", 0.3375, 0.0026, 0.574], ["C", 0.1665, 0.1668, 0.573], ["C", 0.3319, 0.4972, 0.5761], ["C", 0.4963, 0.8289, 0.5738], ["C", 0.5059, 0.3345, 0.5735], ["C", 0.6638, 0.6654, 0.5768], ["C", 0.8312, 0.0018, 0.5762], ["C", 0.6647, 0.1635, 0.5739], ["C", 0.8355, 0.5012, 0.5768], ["C", 0.9983, 0.8366, 0.5752], ["C", 0.0003, 0.3364, 0.576], ["Si", 0.1665, 0.6678, 0.534], ["Si", 0.3346, 0.0002, 0.5338], ["Si", 0.1661, 0.1665, 0.5335], ["Si", 0.3331, 0.4992, 0.5348], ["Si", 0.4991, 0.8323, 0.5339], ["Si", 0.5019, 0.334, 0.5338], ["Si", 0.6657, 0.6661, 0.5351], ["Si", 0.8327, 0.0005, 0.5349], ["Si", 0.666, 0.1658, 0.534], ["Si", 0.8339, 0.5001, 0.5351], ["Si", 0.9995, 0.834, 0.5345], ["Si", 0.9998, 0.3339, 0.5348], ["C", 0.1667, 0.5, 0.5209], ["C", 0.3333, 0.8333, 0.5209], ["C", 0.1667, 1.0, 0.5209], ["C", 0.3333, 0.3333, 0.5209], ["C", 0.5, 0.6667, 0.5209], ["C", 0.5, 0.1667, 0.5209], ["C", 0.6667, 0.5, 0.5209], ["C", 0.8333, 0.8333, 0.5209], ["C", 0.6667, 1.0, 0.5209], ["C", 0.8333, 0.3333, 0.5209], ["C", 0.0, 0.6667, 0.5209], ["C", 0.0, 0.1667, 0.5209], ["Si", 0.1667, 0.5, 0.4802], ["Si", 0.3333, 0.8333, 0.4802], ["Si", 0.1667, 1.0, 0.4802], ["Si", 0.3333, 0.3333, 0.4802], ["Si", 0.5, 0.6667, 0.4802], ["Si", 0.5, 0.1667, 0.4802], ["Si", 0.6667, 0.5, 0.4802], ["Si", 0.8333, 0.8333, 0.4802], ["Si", 0.6667, 1.0, 0.4802], ["Si", 0.8333, 0.3333, 0.4802], ["Si", 0.0, 0.6667, 0.4802], ["Si", 0.0, 0.1667, 0.4802], ["C", 0.1667, 0.6667, 0.4667], ["C", 0.3333, 0.0, 0.4667], ["C", 0.1667, 0.1667, 0.4667], ["C", 0.3333, 0.5, 0.4667], ["C", 0.5, 0.8333, 0.4667], ["C", 0.5, 0.3333, 0.4667], ["C", 0.6667, 0.6667, 0.4667], ["C", 0.8333, 0.0, 0.4667], ["C", 0.6667, 0.1667, 0.4667], ["C", 0.8333, 0.5, 0.4667], ["C", 0.0, 0.8333, 0.4667], ["C", 0.0, 0.3333, 0.4667], ["Si", 0.1667, 0.6667, 0.4262], ["Si", 0.3333, 0.0, 0.4262], ["Si", 0.1667, 0.1667, 0.4262], ["Si", 0.3333, 0.5, 0.4262], ["Si", 0.5, 0.8333, 0.4262], ["Si", 0.5, 0.3333, 0.4262], ["Si", 0.6667, 0.6667, 0.4262], ["Si", 0.8333, 0.0, 0.4262], ["Si", 0.6667, 0.1667, 0.4262], ["Si", 0.8333, 0.5, 0.4262], ["Si", 0.0, 0.8333, 0.4262], ["Si", 0.0, 0.3333, 0.4262], ["C", 1.0, 0.5, 0.4128], ["C", 0.1667, 0.8333, 0.4128], ["C", 0.0, 0.0, 0.4128], ["C", 0.1667, 0.3333, 0.4128], ["C", 0.3333, 0.6667, 0.4128], ["C", 0.3333, 0.1667, 0.4128], ["C", 0.5, 0.5, 0.4128], ["C", 0.6667, 0.8333, 0.4128], ["C", 0.5, 1.0, 0.4128], ["C", 0.6667, 0.3333, 0.4128], ["C", 0.8333, 0.6667, 0.4128], ["C", 0.8333, 0.1667, 0.4128], ["Si", 1.0, 0.5, 0.3721], ["Si", 0.1667, 0.8333, 0.3721], ["Si", 0.0, 0.0, 0.3721], ["Si", 0.1667, 0.3333, 0.3721], ["Si", 0.3333, 0.6667, 0.3721], ["Si", 0.3333, 0.1667, 0.3721], ["Si", 0.5, 0.5, 0.3721], ["Si", 0.6667, 0.8333, 0.3721], ["Si", 0.5, 1.0, 0.3721], ["Si", 0.6667, 0.3333, 0.3721], ["Si", 0.8333, 0.6667, 0.3721], ["Si", 0.8333, 0.1667, 0.3721], ["C", 0.1667, 0.6667, 0.3586], ["C", 0.3333, 0.0, 0.3586], ["C", 0.1667, 0.1667, 0.3586], ["C", 0.3333, 0.5, 0.3586], ["C", 0.5, 0.8333, 0.3586], ["C", 0.5, 0.3333, 0.3586], ["C", 0.6667, 0.6667, 0.3586], ["C", 0.8333, 0.0, 0.3586], ["C", 0.6667, 0.1667, 0.3586], ["C", 0.8333, 0.5, 0.3586], ["C", 0.0, 0.8333, 0.3586], ["C", 0.0, 0.3333, 0.3586], ["H", 0.1667, 0.6667, 0.3356], ["H", 0.3333, 0.0, 0.3356], ["H", 0.1667, 0.1667, 0.3356], ["H", 0.3333, 0.5, 0.3356], ["H", 0.5, 0.8333, 0.3356], ["H", 0.5, 0.3333, 0.3356], ["H", 0.6667, 0.6667, 0.3356], ["H", 0.8333, 0.0, 0.3356], ["H", 0.6667, 0.1667, 0.3356], ["H", 0.8333, 0.5, 0.3356], ["H", 0.0, 0.8333, 0.3356], ["H", 0.0, 0.3333, 0.3356], ["Si", 0.9978, 0.4952, 0.0012], ["Si", 0.1668, 0.8317, 0.0011], ["Si", 0.9963, 0.9944, 0.9995], ["Si", 0.1604, 0.3341, 0.9991], ["Si", 0.3274, 0.671, 0.0001], ["Si", 0.3377, 0.1707, 0.9994], ["Si", 0.4991, 0.5048, 0.9994], ["Si", 0.6645, 0.8311, 0.0022], ["Si", 0.503, 0.0037, 0.0012], ["Si", 0.6604, 0.3327, 0.0005], ["Si", 0.8361, 0.6722, 0.9999], ["Si", 0.825, 0.1621, 0.0005], ["C", 0.1618, 0.6641, 0.0148], ["C", 0.3339, 0.0016, 0.0129], ["C", 0.1657, 0.167, 0.0107], ["C", 0.33, 0.5023, 0.012], ["C", 0.4973, 0.8334, 0.0139], ["C", 0.4979, 0.3381, 0.014], ["C", 0.6666, 0.6658, 0.014], ["C", 0.8324, 0.9995, 0.0138], ["C", 0.6653, 0.1698, 0.0148], ["C", 0.8314, 0.5004, 0.0118], ["C", 0.0025, 0.8342, 0.0144], ["C", 0.9939, 0.3276, 0.014], ["Si", 0.1657, 0.666, 0.0546], ["Si", 0.3336, 0.0005, 0.0539], ["Si", 0.1664, 0.1667, 0.0531], ["Si", 0.3327, 0.5005, 0.0534], ["Si", 0.4991, 0.833, 0.0543], ["Si", 0.4996, 0.3344, 0.0541], ["Si", 0.6667, 0.6659, 0.0542], ["Si", 0.8336, 0.0002, 0.0541], ["Si", 0.6666, 0.1674, 0.0545], ["Si", 0.8329, 0.5002, 0.0535], ["Si", 0.0005, 0.8333, 0.0543], ["Si", 0.9985, 0.3316, 0.0542], ["C", 0.1667, 0.5, 0.0675], ["C", 0.3333, 0.8333, 0.0675], ["C", 0.1667, 1.0, 0.0675], ["C", 0.3333, 0.3333, 0.0675], ["C", 0.5, 0.6667, 0.0675], ["C", 0.5, 0.1667, 0.0675], ["C", 0.6667, 0.5, 0.0675], ["C", 0.8333, 0.8333, 0.0675], ["C", 0.6667, 1.0, 0.0675], ["C", 0.8333, 0.3333, 0.0675], ["C", 0.0, 0.6667, 0.0675], ["C", 0.0, 0.1667, 0.0675], ["Si", 0.1667, 0.5, 0.1081], ["Si", 0.3333, 0.8333, 0.1081], ["Si", 0.1667, 1.0, 0.1081], ["Si", 0.3333, 0.3333, 0.1081], ["Si", 0.5, 0.6667, 0.1081], ["Si", 0.5, 0.1667, 0.1081], ["Si", 0.6667, 0.5, 0.1081], ["Si", 0.8333, 0.8333, 0.1081], ["Si", 0.6667, 1.0, 0.1081], ["Si", 0.8333, 0.3333, 0.1081], ["Si", 0.0, 0.6667, 0.1081], ["Si", 0.0, 0.1667, 0.1081], ["C", 0.1667, 0.6667, 0.1216], ["C", 0.3333, 0.0, 0.1216], ["C", 0.1667, 0.1667, 0.1216], ["C", 0.3333, 0.5, 0.1216], ["C", 0.5, 0.8333, 0.1216], ["C", 0.5, 0.3333, 0.1216], ["C", 0.6667, 0.6667, 0.1216], ["C", 0.8333, 0.0, 0.1216], ["C", 0.6667, 0.1667, 0.1216], ["C", 0.8333, 0.5, 0.1216], ["C", 0.0, 0.8333, 0.1216], ["C", 0.0, 0.3333, 0.1216], ["Si", 0.1667, 0.6667, 0.1622], ["Si", 0.3333, 0.0, 0.1622], ["Si", 0.1667, 0.1667, 0.1622], ["Si", 0.3333, 0.5, 0.1622], ["Si", 0.5, 0.8333, 0.1622], ["Si", 0.5, 0.3333, 0.1622], ["Si", 0.6667, 0.6667, 0.1622], ["Si", 0.8333, 0.0, 0.1622], ["Si", 0.6667, 0.1667, 0.1622], ["Si", 0.8333, 0.5, 0.1622], ["Si", 0.0, 0.8333, 0.1622], ["Si", 0.0, 0.3333, 0.1622], ["C", 1.0, 0.5, 0.1756], ["C", 0.1667, 0.8333, 0.1756], ["C", 0.0, 0.0, 0.1756], ["C", 0.1667, 0.3333, 0.1756], ["C", 0.3333, 0.6667, 0.1756], ["C", 0.3333, 0.1667, 0.1756], ["C", 0.5, 0.5, 0.1756], ["C", 0.6667, 0.8333, 0.1756], ["C", 0.5, 1.0, 0.1756], ["C", 0.6667, 0.3333, 0.1756], ["C", 0.8333, 0.6667, 0.1756], ["C", 0.8333, 0.1667, 0.1756], ["Si", 1.0, 0.5, 0.2162], ["Si", 0.1667, 0.8333, 0.2162], ["Si", 0.0, 0.0, 0.2162], ["Si", 0.1667, 0.3333, 0.2162], ["Si", 0.3333, 0.6667, 0.2162], ["Si", 0.3333, 0.1667, 0.2162], ["Si", 0.5, 0.5, 0.2162], ["Si", 0.6667, 0.8333, 0.2162], ["Si", 0.5, 1.0, 0.2162], ["Si", 0.6667, 0.3333, 0.2162], ["Si", 0.8333, 0.6667, 0.2162], ["Si", 0.8333, 0.1667, 0.2162], ["C", 0.1667, 0.6667, 0.2298], ["C", 0.3333, 0.0, 0.2298], ["C", 0.1667, 0.1667, 0.2298], ["C", 0.3333, 0.5, 0.2298], ["C", 0.5, 0.8333, 0.2298], ["C", 0.5, 0.3333, 0.2298], ["C", 0.6667, 0.6667, 0.2298], ["C", 0.8333, 0.0, 0.2298], ["C", 0.6667, 0.1667, 0.2298], ["C", 0.8333, 0.5, 0.2298], ["C", 0.0, 0.8333, 0.2298], ["C", 0.0, 0.3333, 0.2298], ["H", 0.1667, 0.6667, 0.2527], ["H", 0.3333, 0.0, 0.2527], ["H", 0.1667, 0.1667, 0.2527], ["H", 0.3333, 0.5, 0.2527], ["H", 0.5, 0.8333, 0.2527], ["H", 0.5, 0.3333, 0.2527], ["H", 0.6667, 0.6667, 0.2527], ["H", 0.8333, 0.0, 0.2527], ["H", 0.6667, 0.1667, 0.2527], ["H", 0.8333, 0.5, 0.2527], ["H", 0.0, 0.8333, 0.2527], ["H", 0.0, 0.3333, 0.2527], ["O", 0.5786, 0.4682, 0.8155], ["O", 0.8336, 0.554, 0.6639], ["B", 0.1807, 0.6461, 0.6353], ["O", 0.1699, 0.6958, 0.9241], ["B", 0.1998, 0.6403, 0.788], ["B", 0.5032, 0.2609, 0.9512], ["Ti", 0.5979, 0.3678, 0.8448], ["O", 0.7927, 0.1394, 0.9652], ["O", 0.5537, 0.8363, 0.875], ["O", 0.5065, 0.9733, 0.6228], ["B", 0.0592, 0.7021, 0.7167], ["B", 0.0416, 0.8096, 0.857], ["O", 0.9666, 0.5689, 0.7061], ["B", 0.66, 0.0428, 0.9535], ["B", 0.8392, 0.502, 0.6905], ["O", 0.1145, 0.5077, 0.8001], ["B", 0.6014, 0.5812, 0.7992], ["Ti", 0.3162, 0.0435, 0.8309], ["O", 0.8791, 0.466, 0.8144], ["B", 0.6088, 0.8214, 0.9411], ["O", 0.7612, 0.9151, 0.8449], ["B", 0.2297, 0.8804, 0.648], ["B", 0.7907, 0.821, 0.7804], ["O", 0.999, 0.7807, 0.7273], ["B", 0.2545, 0.475, 0.7141], ["B", 0.9094, 0.5637, 0.8359], ["O", 0.7151, 0.7529, 0.8841], ["O", 0.8742, 0.8368, 0.9228], ["O", 0.9069, 0.3397, 0.7752], ["B", 0.1628, 0.8447, 0.7834], ["B", 0.6513, 0.2337, 0.6926], ["O", 0.9794, 0.9634, 0.9651], ["O", 0.0187, 0.7023, 0.8361], ["O", 0.3405, 0.1886, 0.619], ["O", 0.5189, 0.8556, 0.6654], ["O", 0.5238, 0.6919, 0.9285], ["O", 0.7763, 0.9252, 0.7939], ["B", 0.4899, 0.5549, 0.9368], ["B", 0.8666, 0.5685, 0.8878], ["O", 0.0891, 0.4432, 0.9225], ["O", 0.0469, 0.5453, 0.6243], ["O", 0.6005, 0.0648, 0.7616], ["B", 0.6832, 0.8355, 0.8687], ["O", 0.6691, 0.3031, 0.6235], ["B", 0.3207, 0.881, 0.725], ["O", 0.9504, 0.7684, 0.8796], ["O", 0.9742, 0.5373, 0.8936], ["O", 0.2952, 0.0039, 0.664], ["O", 0.206, 0.7518, 0.7166], ["O", 0.2856, 0.2085, 0.7661], ["O", 0.7401, 0.6868, 0.7931], ["O", 0.664, 0.8247, 0.9678], ["O", 0.708, 0.2029, 0.6672], ["O", 0.6361, 0.8397, 0.6236], ["O", 0.4853, 0.5935, 0.7892], ["B", 0.9645, 0.4393, 0.7962], ["B", 0.1988, 0.2546, 0.6878], ["B", 0.9776, 0.8357, 0.7515], ["O", 0.1555, 0.9436, 0.8532], ["Ti", 0.5284, 0.7768, 0.6989], ["O", 0.8956, 0.8004, 0.6684], ["B", 0.6046, 0.01, 0.7337], ["O", 0.8935, 0.9658, 0.701], ["B", 0.4021, 0.1416, 0.6717], ["O", 0.1771, 0.8778, 0.6211], ["O", 0.4999, 0.5129, 0.9643], ["O", 0.9272, 0.1342, 0.7372], ["O", 0.3706, 0.1864, 0.9646], ["O", 0.4374, 0.2793, 0.6621], ["O", 0.7212, 0.3825, 0.6999], ["B", 0.4241, 0.3113, 0.6347], ["O", 0.4599, 0.8981, 0.7223], ["O", 0.3799, 0.6055, 0.7109], ["B", 0.0766, 0.5602, 0.9137], ["O", 0.0669, 0.8869, 0.7749], ["O", 0.1056, 0.2303, 0.7901], ["O", 0.3059, 0.663, 0.6225], ["O", 0.8138, 0.187, 0.624], ["O", 0.1307, 0.7073, 0.776], ["B", 0.0975, 0.1694, 0.6373], ["O", 0.4909, 0.1508, 0.6936], ["B", 0.5527, 0.8879, 0.637], ["O", 0.6875, 0.9407, 0.7259], ["B", 0.8207, 0.8349, 0.687], ["O", 0.2787, 0.9317, 0.7999], ["O", 0.4419, 0.4572, 0.915], ["O", 0.6426, 0.9546, 0.9302], ["B", 0.4585, 0.6998, 0.7978], ["O", 0.3913, 0.9215, 0.8547], ["O", 0.0103, 0.4797, 0.9663], ["B", 0.6203, 0.1859, 0.7471], ["O", 0.3066, 0.6867, 0.965], ["O", 0.181, 0.4333, 0.7397], ["O", 0.1266, 0.1642, 0.6654], ["O", 0.6753, 0.164, 0.7202], ["O", 0.4981, 0.3582, 0.8759], ["O", 0.264, 0.1719, 0.8166], ["B", 0.4839, 0.3643, 0.9051], ["O", 0.5089, 0.2752, 0.922], ["B", 0.2185, 0.2027, 0.7918], ["B", 0.8542, 0.678, 0.6523], ["Ti", 0.0358, 0.2862, 0.7603], ["O", 0.6335, 0.3183, 0.9656], ["O", 0.5574, 0.2665, 0.7501], ["O", 0.8537, 0.8447, 0.754], ["Ti", 0.3678, 0.1805, 0.7356], ["O", 0.0153, 0.04, 0.623], ["O", 0.2673, 0.2147, 0.7076], ["O", 0.4842, 0.4506, 0.624], ["O", 0.8069, 0.5075, 0.8584], ["B", 0.4753, 0.8823, 0.8635], ["O", 0.778, 0.5867, 0.9062], ["O", 0.5305, 0.014, 0.9662], ["O", 0.548, 0.8038, 0.8172], ["O", 0.2029, 0.3842, 0.6907], ["O", 0.8373, 0.6856, 0.6236], ["O", 0.1415, 0.347, 0.9642], ["B", 0.2193, 0.7331, 0.9517], ["O", 0.1511, 0.3014, 0.6233], ["O", 0.5208, 0.1881, 0.8348], ["O", 0.2001, 0.7438, 0.657], ["O", 0.3448, 0.7084, 0.7878], ["O", 0.8497, 0.7004, 0.9653], ["O", 0.3037, 0.9869, 0.737], ["B", 0.0804, 0.4191, 0.9512], ["B", 0.8254, 0.7393, 0.8992], ["B", 0.696, 0.8841, 0.8189], ["O", 0.1767, 0.818, 0.966], ["B", 0.8398, 0.0122, 0.7222], ["O", 0.6753, 0.7421, 0.6917], ["B", 0.9019, 0.8315, 0.9506], ["B", 0.7289, 0.2319, 0.6389]]}, "definitions": "The barrier for holes is the channel's valence edge less the insulator's, and that for electrons is the insulator's conduction edge less the channel's. By our own rule, the glass's valence edge passes over one filled level for every 20 anions, which in oxides usually puts it 0.2 to 0.7 eV under the highest, and with nitrogen can put it further. Its conduction edge passes over up to as many empty levels that are spread over fewer than ten atoms.", "run_times": ["r²SCAN and HSE06 on the channel's crystal (8 atoms): 8 s on 16 vCPUs (Intel Xeon).", "melt, quench and vibrations of the glass with PET-MAD, 6 runs (130 atoms): 2,050 to 2,421 s each on 4 vCPUs (Intel Xeon).", "r²SCAN relaxation of the glass in the DFT code, 6 runs (130 atoms): 234 to 874 s each on 16 vCPUs (AMD EPYC).", "levels of the glass in the DFT code, once with HSE06 and twice with dielectric-dependent PBE0, 6 runs (130 atoms): 256 to 439 s each on 16 vCPUs (AMD EPYC).", "melt and quench of the insulator on the channel with PET-MAD, 10 runs (300 atoms): 1,694 to 3,412 s each on 16 vCPUs (AMD EPYC).", "r²SCAN relaxation of the stack in the DFT code, 10 runs (396 atoms): 283 to 618 s each on 16 vCPUs (Intel Xeon)."]}